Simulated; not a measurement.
{"title": "Selective deposition: a molecule's loss from a full layer of Et₂S₂ [diethyl disulfide] on bare Ru(0001), by heat", "notation": "A star marks what is bound to the surface. Where an atom or a bond is called the face's, it may be the layer's.", "scope": "Only a few sorts of loss were searched, and “the by-product” is whatever leaves the layer. The molecule's going back as it came isn't among them. What a scission leaves on the metal wasn't followed further. No other isomer of what leaves was searched.", "series": [{"series": "Selective deposition: a molecule's loss from a layer of Et₂S₂ [diethyl disulfide] on each surface, by heat", "what_changes": "the surface"}, {"series": "Selective deposition: a molecule's loss from a layer of each inhibitor on bare Ru(0001), by heat", "what_changes": "the inhibitor"}], "method": {"slab": "The slab was cut from the bulk crystal, with 4 atomic layers. The lowest 2 are held at the bulk's places. Its pattern was then repeated in a wider cell. It carries a layer of C₂H₅S from Et₂S₂, held by S–Ru bonds (Et₂S₂ → 2 C₂H₅S*), with 4 in the cell, or 2.5 per nm². Learned potentials proposed that packing, and it's full by our own criterion. For each sort of loss up to three molecules were tried, from the half that the potential finds better held (or the nearest pairs, for a disulfide), and the easiest is given. A weaker one may go sooner, and the last ones later. For this record DFT relaxed all but the 50 held atoms of the slab's 164 (Ru₁₀₀C₁₆H₄₀S₈), in a periodic cell of 13.49 by 13.49 Å at 120° (1.57 nm²) that is 27.5 Å high.", "dft": "Plane-wave PAW DFT, with a cutoff of 510 eV (around which the plane waves fade out), a 2×2 mesh of k-points shifted from Γ by 0.5 and 0.5 of a step, Gaussian smearing of 0.2 eV and a dipole correction. Each gas is one molecule in a box, at the same cutoff. Structures were converged on r²SCAN+rVV10's own forces, to 0.03 eV/Å unless a doubt says otherwise, by our optimiser, in which a learned potential only chooses the next point. Each energy is then a single point with a search for lower electronic states, magnetic ones included. The values in optB88-vdW, rev-vdW-DF2 and RPBE are such single points on r²SCAN+rVV10's structures, and not those methods' own minima or saddles. RPBE has no dispersion term, so can put a state that dispersion binds, as it does a large adsorbed molecule, far too high.", "search_for_reactions": "The sorts of reaction were chosen by rule, from the molecule's groups and the face's sites. Each was searched with the potential PET-MAD (PET-MAD-S 1.6, learned from r²SCAN without spin), with D3(BJ) added, from many conformers at a few sites of each kind, by climbing from half-made bonds and by driving them. DFT followed the likeliest paths of the likeliest sorts, going by their tops and by how firmly their products are held. A product is its own path's, where one was joined, and a lower one may lie at another site. A saddle has a negative curvature in DFT, and was followed down on both sides. No barrier was searched for between the layer and a path's own start. A lower path, or another reaction altogether, may exist.", "warnings": "The optimiser's points go through the program's interface for dynamics, which can warn of a trajectory's energy whenever the search jumps to an unrelated structure. A real change of electronic state at a given structure shows against its single point, and is then listed as a doubt.", "states": "All of these are r²SCAN+rVV10's, unless a key names another method. An atom's number is its place in the cell, and a bonded neighbour is any atom within about 1.3 times the sum of the covalent radii, which at a saddle can be a mere contact. Energies count from the surface before the step, with any arriving gas far away. An imaginary wavenumber is from DFT's curvature along a direction that the optimiser's model gave, so its size is a lower limit. The dipole is the whole cell's, and is positive where its positive end is on top. Lists of vibrations hold the other atoms still, and so can give a smaller imaginary one. Positions are those of the molecule and the atoms that hold it, with the vacuum along +z."}, "known_errors": ["This method's transition states missed our check against measurements: r²SCAN+rVV10 put 18 of 19, mostly of small molecules on silicon and metals, lower against the gas than experiments do, and was off by 0.38 eV on average (76% of their mean size, or 3.7 decades in a rate at 250 °C), and rev-vdW-DF2 by 0.30 eV (59%). A second check judged r²SCAN+rVV10's mean errors by pass marks that we fixed beforehand. Its measurements are mostly of small molecules, and its desorptions mostly of weakly bound ones, near 200 K. The 55 free-energy barriers to desorption from metals were 22% off, mostly too high, which passes, but is no better than guessing one value for all (rev-vdW-DF2 was 30% off, mostly too low, and misses). Without Au and Ag r²SCAN+rVV10's error is 32%, which would miss. The 31 on bare oxides and graphite were 18% off, which passes (rev-vdW-DF2 was 29% off, and misses). The 20 prefactors of desorption were 1.5 decades off, mostly too high, which only just passes, but is no better than guessing one value for all. The 16 free-energy barriers to a first reaction on metals were 26% off, mostly too low, which misses (rev-vdW-DF2 was 26% off, mostly too low, and misses). The 14 free-energy barriers to a layer's decomposition on metals were 51% off, mostly too high, which misses, and is no better than guessing one value for all (rev-vdW-DF2 was 50% off, and misses). The worst was four times too high, in a perfect layer that left its fragments no free site, and 3 more layers gave no value. The 10 chances that a precursor reacts at a collision were 4.2 decades off, too high in 8, which misses, and is no better than guessing one value for all (rev-vdW-DF2 was 4.0 decades off, too high in 8, and misses). About half of those references are our estimates from the dose that saturates a face, whereas the calculation is for its best site. The 12 chances that H₂ or CH₄ reacts at a collision with a metal were 1.6 decades off, too high in 12, which passes (rev-vdW-DF2 was 1.0 decades off, too high in 10, and passes). The 43 full layers' densities were 27% off, which misses. On metals the outcome was right for 42 of 43 molecules that react on heating, and 18 of 27 that leave whole, which misses. Another 5 of its slowest cases hadn't ended. No rate was checked for a precursor of Mo, Ru or Hf, on a native oxide, or for any precursor on a layer.", "Outside the rates, energies are electronic ones, extrapolated to no smearing, with no zero-point, thermal or entropy terms and no spin–orbit coupling. They hold for this slab and coverage, and the slab's size wasn't varied for this case.", "The layer is one small, perfect patch, and its neighbours' rearranging adds noise to every energy. A molecule beside a gap, a step or an earlier loss may go much sooner. One that has made further bonds to the face or to its neighbours, which this layer leaves out, may go much later.", "These are calculated steps on ideal slabs, and no forecast of whether or where a film grows, even where the methods agree. A rule that we built on such steps called 22 of 50 published cases of selective deposition rightly (44%), where always saying “no selectivity” gets 25."], "doubts": ["Some of these results are doubtful; see the notes after them."], "reactions": [{"sort": "S–C scission", "equation": "C₂H₅S* → C₂H₅* + S*", "reacting_bonds": {"where_the_path's_search_began": "with the C brought to a Ru atom bonded to nine Ru and one S, for the first molecule that was tried", "bonds_to_break": ["S135–C134"], "pairs_that_the_search_drew_together": ["C134–Ru90"]}, "outcome": "One saddle was found on the path.", "values": [{"quantity": "energy of the highest saddle, from the surface before it", "eV": {"r²SCAN+rVV10": 0.58, "optB88-vdW": 0.52, "rev-vdW-DF2": 0.5, "RPBE": 0.6}, "agreement": "The slab's 3 methods with dispersion agree on the sign, and span 0.08 eV, or 14% of r²SCAN+rVV10's value. RPBE, without dispersion, has the same sign as r²SCAN+rVV10."}, {"quantity": "reaction energy with all the products on the surface, from the surface before it", "eV": {"r²SCAN+rVV10": 0.09, "optB88-vdW": 0.0, "rev-vdW-DF2": 0.03, "RPBE": 0.16}, "agreement": "The slab's 3 methods with dispersion span 0.09 eV, about a value near zero. RPBE, without dispersion, has the same sign as r²SCAN+rVV10."}], "states": [{"state": "the path's start", "is": "a minimum", "energy_eV": 0.26, "lengths_Å": {"S135–C134": 1.87, "C134–Ru90": 3.56}, "other_bonds_since_the_reactants": "Ru95–S135 parted"}, {"state": "the saddle", "is": "a saddle", "energy_eV": 0.58, "lengths_Å": {"S135–C134": 2.25, "C134–Ru90": 3.91}, "imaginary_wavenumber_per_cm": 270, "bonded_neighbours_Å": {"Ru90": "S135 2.29, 9 Ru at 2.57 to 2.74", "C134": "H140 1.09, H139 1.09, C133 1.51, S135 2.25", "S135": "C134 2.25, Ru86 2.28, Ru90 2.29, Ru95 2.35"}, "bader_charges_e": {"Ru90": 0.1, "C134": -0.14, "S135": -0.42}, "work_function_eV": 2.86, "dipole_e_Å": 1.98}, {"state": "the path's end", "is": "a minimum", "energy_eV": 0.09, "lengths_Å": {"S135–C134": 2.87, "C134–Ru90": 4.19}, "bonded_neighbours_Å": {"Ru90": "S135 2.28, 9 Ru at 2.56 to 2.78", "C134": "H140 1.09, H139 1.09, C133 1.53, Ru95 2.23", "S135": "Ru86 2.24, Ru90 2.28, Ru95 2.34"}, "bader_charges_e": {"Ru90": 0.12, "C134": -0.15, "S135": -0.5}, "work_function_eV": 2.96, "dipole_e_Å": 1.89, "other_bonds_since_the_reactants": "Ru95–C134 formed"}], "vibrations_at_its_top": {"method": "r²SCAN+rVV10, harmonic, with imaginary wavenumbers written as negative", "moving_atoms": "CH3RuS", "zero_point_energy_less_the_reactants_eV": -0.06, "wavenumbers_per_cm": [3139, 2979, 2945, 1411, 1226, 1092, 1039, 985, 754, 638, 378, 319, 269, 254, 190, 182, 155, -221]}, "positions_Å": {"the saddle": "Ru86 -4.05 5.45 12.31; Ru90 -1.33 5.40 12.32; Ru95 -2.67 7.80 12.46; C133 -3.19 7.78 16.22; C134 -2.38 8.08 14.98; S135 -2.70 6.06 14.04; H139 -2.64 9.04 14.53; H140 -1.31 8.00 15.10", "the path's end": "Ru86 -4.05 5.45 12.27; Ru90 -1.34 5.41 12.31; Ru95 -2.63 7.84 12.71; C133 -3.08 8.10 15.97; C134 -2.32 8.66 14.76; S135 -2.74 5.91 14.04; H139 -2.53 9.73 14.67; H140 -1.25 8.54 14.93"}}, {"sort": "loss of an alkene", "equation": "C₂H₅S* → C₂H₄ + SH*", "outcome": "DFT joined no sound path from the reactants to the product. A further search near the proposed top found a saddle.", "doubts": ["Some of these results are doubtful; see the notes after them."], "values": [{"quantity": "energy of the highest saddle, from the surface before it", "eV": {"r²SCAN+rVV10": 1.59, "optB88-vdW": 1.49, "rev-vdW-DF2": 1.5, "RPBE": 1.44}, "agreement": "The slab's 3 methods with dispersion agree on the sign, and span 0.10 eV, or 6% of r²SCAN+rVV10's value. RPBE, without dispersion, has the same sign as r²SCAN+rVV10."}], "states": [{"state": "the saddle", "lengths_Å": {"H136–S135": 1.58, "S135–C134": 3.54, "C133–H136": 1.42}, "imaginary_wavenumber_per_cm": 897, "bonded_neighbours_Å": {"C133": "H138 1.09, H137 1.09, C134 1.37", "C134": "H140 1.08, H139 1.09, C133 1.37", "S135": "H136 1.58, Ru95 2.32, Ru86 2.33, Ru90 2.33", "H136": "S135 1.58"}, "bader_charges_e": {"C133": -0.1, "C134": -0.06, "S135": -0.58, "H136": 0.16}, "work_function_eV": 2.74, "dipole_e_Å": 2.07}], "notes_on_the_results": {"doubts": ["Its saddle is that of one stage of the reaction, and wasn't joined to the reactants and the product, so a higher one may lie on the way.", "The surface after the step isn't the equation's product, since H153–S151 parted again as it relaxed."]}}], "rates": {"about": "Rates are by transition-state theory, from each named method's energies on r²SCAN+rVV10's structures, with a value for each temperature. The spread is the range of the methods' logarithms. rev-vdW-DF2 and optB88-vdW are close kin, so their agreement shows little. Gases are ideal, with their translation, rigid rotation, symmetry number and spin. Calculated vibrations are r²SCAN+rVV10's harmonic ones, of the whole molecule and of the surface's light atoms that it engages. A small imaginary one counts as real, and any under 50 cm⁻¹ is raised to that. Estimated vibrations come from a rule of ours, which turns a gas's rigid motions into soft vibrations and is fitted to calculated ones, so their prefactors are only typical ones. On 919 calculated states, most of them outside that fit, it misses the free energy's thermal part by 12% on average (about 13-fold in a rate at 280 °C), and by far more with bulky ligands, so it's shifted to match a like calculated state where there is one. Every site is taken to cover 0.2 nm², to match the calculated one, to ignore its neighbours and to trap each molecule that strikes it while it's empty. Desorption follows from that by detailed balance. “At once” marks a constant over kT/h, about 10¹³ s⁻¹, where this theory fails and no spread is given. A reaction's rate is how fast an unreacted site is converted for good, if that were its only reaction. A product can fall back until its by-product leaves, or until a further step uses it up, which is assumed to take a second. Only the time that a site spends unreacted is counted, so a rate can exceed that step's. A layer's group that leaves as a molecule counts as lost only once it's in the gas. Tunnelling, other conformers and a weakly bound molecule's free gliding are left out, so the spread isn't the whole error. These are single steps on an ideal face, and not rates of growth.", "celsius": [150, 250, 350, 450], "reactions": [{"equation": "C₂H₅S* → C₂H₅* + S*", "note": "By r²SCAN+rVV10 at 150 °C its product mostly falls back, so its rate rests on the assumed further step, and would be higher if that is quicker, as when its parts move apart on the metal or one of them desorbs.", "vibrations": "calculated and estimated", "over_its_transition_state": {"log10_prefactor_per_second_at_250_C": 13.2, "arrhenius_activation_energy_eV_at_250_C": {"r²SCAN+rVV10": 0.55, "rev-vdW-DF2": 0.47, "optB88-vdW": 0.49}, "log10_rate_constant_per_second": {"r²SCAN+rVV10": [6.7, 7.9, 8.8, 9.4], "rev-vdW-DF2": [7.6, 8.6, 9.4, 9.9], "optB88-vdW": [7.4, 8.5, 9.2, 9.8], "spread": [0.9, 0.7, 0.6, 0.5]}}, "log10_reverse_rate_constant_per_second": {"r²SCAN+rVV10": [7.1, 8.3, 9.1, 9.8], "rev-vdW-DF2": [7.3, 8.5, 9.3, 9.9], "optB88-vdW": [6.7, 8.0, 8.9, 9.5], "spread": [0.6, 0.5, 0.4, 0.4]}, "log10_rate_of_first_reaching_its_product_per_site_per_second": {"r²SCAN+rVV10": [6.7, 7.9, 8.8, 9.4], "rev-vdW-DF2": [7.6, 8.6, 9.4, 9.9], "optB88-vdW": [7.4, 8.5, 9.2, 9.8], "spread": [0.9, 0.7, 0.6, 0.5]}, "log10_rate_per_site_per_second_if_it_were_the_only_reaction": {"r²SCAN+rVV10": [-0.4, -0.4, -0.4, -0.4], "rev-vdW-DF2": [0.2, 0.1, 0.1, 0.0], "optB88-vdW": [0.6, 0.5, 0.4, 0.3], "spread": [1.0, 0.9, 0.8, 0.7]}}, {"equation": "C₂H₅S* → C₂H₄ + SH*", "note": "Its final products' energy isn't known, so it has no rate."}]}, "notes_on_the_results": {"doubts": ["The layer is crowded, in that its weakest molecule gains 1.2 eV less than a lone one in r²SCAN+rVV10. Any one molecule's loss can relieve that, so a fast loss may only thin the layer.", "In C₂H₅S* → C₂H₅* + S* nothing was followed to the gas. Its products lie where the path ended, which may be far above their lowest places. So the molecule may decompose nearly as fast as it crosses that top."]}, "run_times": ["r²SCAN+rVV10 relaxation, with the learned potential PET-MAD choosing the steps, 3 runs (158 to 164 atoms): 228 to 2,540 s each on 16 vCPUs (AMD EPYC, Intel Xeon).", "r²SCAN+rVV10 single point, with a search for lower electronic states, 7 runs (158 to 164 atoms): 1,821 to 3,012 s each on 16 vCPUs (AMD EPYC, Intel Xeon).", "search for the step's paths with the learned potential PET-MAD and D3(BJ), 2 runs (164 atoms): 3,751 to 5,569 s each on 32 vCPUs (AMD EPYC).", "r²SCAN+rVV10 search for saddles and their ends in the DFT code, with the learned potential PET-MAD choosing the steps, 2 runs (164 atoms): 7,082 to 54,105 s each on 16 vCPUs (Intel Xeon).", "rev-vdW-DF2 single point, with a search for lower electronic states, 3 runs (158 to 164 atoms): 981 to 1,329 s each on 16 vCPUs (AMD EPYC, Intel Xeon).", "optB88-vdW single point, with a search for lower electronic states, 3 runs (158 to 164 atoms): 825 to 2,248 s each on 16 vCPUs (AMD EPYC, Intel Xeon).", "RPBE single point, with a search for lower electronic states, 3 runs (158 to 164 atoms): 657 to 962 s each on 16 vCPUs (AMD EPYC, Intel Xeon).", "rev-vdW-DF2 single points on 2 structures in the DFT code, with a search for lower electronic states (164 atoms): 5,750 s on 16 vCPUs (Intel Xeon).", "optB88-vdW single points on 2 structures in the DFT code, with a search for lower electronic states (164 atoms): 2,242 s on 16 vCPUs (AMD EPYC).", "RPBE single points on 2 structures in the DFT code, with a search for lower electronic states (164 atoms): 2,208 s on 16 vCPUs (AMD EPYC).", "search for the lowest product with the learned potential PET-MAD and D3(BJ) (164 atoms): 480 s on 32 vCPUs (Intel Xeon).", "r²SCAN+rVV10 relaxation of a molecule in the DFT code, with the learned potential PET-MAD choosing the steps (6 atoms): 18 s on 8 vCPUs (AMD EPYC).", "r²SCAN+rVV10 single point of a molecule in the DFT code, with a search for lower electronic states (6 atoms): 24 s on 8 vCPUs (AMD EPYC).", "r²SCAN+rVV10 search near a path's top in the DFT code, with the learned potential PET-MAD choosing the steps (164 atoms): 2,863 s on 16 vCPUs (Intel Xeon).", "rev-vdW-DF2 single point of a molecule in the DFT code, with a search for lower electronic states (6 atoms): 40 s on 8 vCPUs (Intel Xeon).", "optB88-vdW single point of a molecule in the DFT code, with a search for lower electronic states (6 atoms): 44 s on 8 vCPUs (Intel Xeon).", "RPBE single point of a molecule in the DFT code, with a search for lower electronic states (6 atoms): 27 s on 8 vCPUs (Intel Xeon).", "r²SCAN+rVV10 force constants by finite differences in the DFT code, 2 runs (164 atoms): 2,371 to 5,464 s each on 16 vCPUs (AMD EPYC, Intel Xeon)."]}